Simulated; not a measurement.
{"formula": "FrGeCl3", "space_group": "R3m", "property": "spin–orbit splittings at the band edges", "method": {"name": "r²SCAN with spin–orbit coupling", "program": "dft", "known_error": "In our tests on 11 semiconductors with no atom heavier than tellurium, r²SCAN's split-off energies were typically 5% under the measured ones (in Carrier and Wei, arXiv:cond-mat/0403409), while its gaps are usually too narrow, and its spin splittings have had only one test against measurement (Sakano et al., arXiv:1205.3005)."}, "notes": ["The bands, and so the gap, were made self-consistent with spin–orbit coupling, with no atom moved.", "Coordinates of k are in the reciprocal axes of the conventional cell.", "The remaining notes are on the crystal's structure and ground state.", "Nearly all the compounds of Fr from which the hull is built are copies of like elements' compounds, so a missing competing phase is likelier than usual.", "The gap of a halide in r²SCAN+rVV10 is typically 25 to 35% too narrow, by our tests."], "structure": {"cell": {"a": 7.637, "c": 9.343}, "sites": [["Fr", "3a", 0, 0, 0], ["Ge", "3a", 0, 0, 0.4862], ["Cl", "9b", 0.1518, 0.8482, 0.3499]], "relaxed_in": "r²SCAN+rVV10", "starting_structure": "a guess, made by putting other elements into another crystal's structure, with its cell estimated from like compounds, by learned potentials and a fit to DFT's volumes"}, "values": {"r²SCAN_gap_without_the_coupling_eV": 2.19, "r²SCAN_gap_with_the_coupling_eV": 2.1, "valence_top_at": "near k = (0, 0.99, 0.5)", "conduction_bottom_at": "near k = (0.02, 0.96, 0.5)", "valence_spin_splitting_meV": 3, "valence_spin_splitting_coefficient_α_eV_Å": 0.21, "conduction_split_off_energy_eV": 0.15, "conduction_spin_splitting_meV": 42, "conduction_spin_splitting_coefficient_α_eV_Å": 0.68}, "ground_state": {"method": "r²SCAN+rVV10", "program": "dft", "energy_above_hull_meV_per_atom": 0, "magnetic_order": "none"}, "notes_on_the_results": {"notes": ["Without the coupling, the conduction edge at the zone-boundary point k = (0, 1, 0.5) has three levels within 121 meV. With it, the second pair of levels there lies 135 meV higher than the first, and the third 217 meV higher. That fits one threefold level which the crystal field has split, with a split-off energy of 153 meV, though the levels' orbitals weren't examined.", "Without the coupling, the valence edge isn't a threefold level that lies clear of the other bands, so it gets no split-off energy.", "Spins at the valence edge: the band's two branches lie 3.1 meV apart. The edge lies 0.007 Å⁻¹ from the zone-boundary point k = (0, 1, 0.5), where time reversal makes them meet, and under 1 meV higher than the band there. Near that point they part by 2αk, with a linear coefficient α of 0.21 eV Å across [0 0 1] and next to nothing along it. The spins circle round the point at right angles to k, in Rashba's pattern. Their component along any one axis makes up at most 50% of their squared length, with each direction of k weighted by its splitting squared. Rashba's pattern makes up 100% of the spins' squared length, with the same weights.", "Spins at the conduction edge: the band's two branches lie 42 meV apart. The edge lies 0.032 Å⁻¹ from the zone-boundary point k = (0, 1, 0.5), where time reversal makes them meet, and 11 meV lower than the band there. Near that point they part by 2αk, with a linear coefficient α of 0.68 eV Å across [0 0 1] and next to nothing along it. The two branches carry next to no spin. What they have is about 9% of a full spin, and its share on one axis, 50%, doesn't count."]}, "run_times": {"this_property": ["r²SCAN single point, 2 runs (5 atoms): 3 s (54 k-points) and 5 s (256 k-points) on 4 vCPUs (AMD EPYC).", "r²SCAN single point with band energies, 2 runs (5 atoms, 54 k-points): 4 s (bands at 17 k-points) and 12 s (bands at 69 k-points) on 4 vCPUs (AMD EPYC).", "r²SCAN+SOC single point with band energies (5 atoms, 54 k-points, with a search for the band edges over many further k-points): 39 s on 16 vCPUs (AMD EPYC).", "Together these used 12 vCPU-minutes."]}}